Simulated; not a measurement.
{"series": "Exchange of hydroxide, oxide or water for C₄H₆O₆, to give M(IV) with 1 × L-tartrate, at a net charge of +2", "what_changes": "the element M", "about": "These values are gathered from the members' own records, and the series may have further members that aren't given here. A pair of members is compared in the methods that have both. The methods disagree on it if two put it in opposite orders, each by more than any stated margin, and it's otherwise too close to tell if one is within that margin. Signs are counted likewise. A percentage is null where the mean size is within the margin. Agreement between methods doesn't show that they're right.", "quantities": [{"quantity": "log₁₀ K of exchange, with 12 outer waters", "methods_and_checks": ["Single points in def2-TZVPD and SMD water, with any CCSD(T) in a local approximation (DLPNO) and near its basis limit, on B3LYP-D4's structures and vibrations of the lowest forms that a learned potential proposed, at 25 °C. Any CCSD(T) has ωB97M-V's outer waters. All methods share their arrangements, which scatter by about 6 kJ/mol a solute, so small differences between members may be chance. We found too few measured constants of this sort to check it. As a rough guide, this is the check of our binding constants. Against 553 binding constants that were measured, or follow from measured constants, ωB97M-V's values with 12 outer waters were 2.5 powers of ten off on average (50% of their mean size), with a mean error of +1.8."]}, {"quantity": "log₁₀ K of exchange, with no outer waters", "methods_and_checks": ["Single points in def2-TZVPD and SMD water, with any CCSD(T) in a local approximation (DLPNO) and near its basis limit, on B3LYP-D4's structures and vibrations of the lowest forms that a learned potential proposed, at 25 °C. Each species' form was chosen by ωB97M-V, allowing for outer waters, and so needn't be its lowest without them, or in another method. We found too few measured constants of this sort to check it. As a rough guide, this is the check of our binding constants. Against 553 binding constants that were measured, or follow from measured constants, ωB97M-V's values with no outer waters were 9.3 powers of ten off on average (185% of their mean size), with a mean error of +9.3."]}, {"quantity": "the product's shortest bond from the centre to that ligand, in Å", "methods_and_checks": ["B3LYP-D4 in C-PCM water, with no outer waters. Each species' form was chosen by ωB97M-V, allowing for outer waters, and so needn't be its lowest without them, or in another method."], "members": [{"member": "Ti", "note": "In [TiO(C₄H₆O₆)(H₂O)₄]²⁺.", "B3LYP-D4": 2.424}, {"member": "Zr", "note": "In [Zr(C₄H₄O₆)(H₂O)₆]²⁺.", "B3LYP-D4": 1.998}, {"member": "Hf", "note": "In [Hf(C₄H₄O₆)(H₂O)₆]²⁺.", "B3LYP-D4": 2.01}]}]}